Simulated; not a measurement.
{"formula": "BaCu3Zn2", "space_group": "P6/mmm", "property": "Bader charges", "method": {"name": "r²SCAN, with Bader's analysis of the density", "program": "our DFT code", "known_error": "In our tests on over 100 crystals, our DFT code's and VASP's mean charges of an element differed by 0.01 e in the median, and by about 0.3 e at most, in perchlorates, where our DFT code's match a calculation with all the electrons."}, "notes": ["A Bader charge is not an oxidation state: in a salt it's usually smaller, and in an alloy it also counts how the atoms share the space.", "Our own script averages the atoms' charges, and gives any maximum of the density on a bond between two like atoms of a non-metal or metalloid to those atoms.", "Electrons between the atoms, as in an electride, count as an atom's unless the density has a maximum there."], "structure": {"cell": {"a": 5.629, "c": 3.902}, "sites": [["Ba", "1a", 0, 0, 0], ["Cu", "3g", 0.5, 0, 0.5], ["Zn", "2c", "1/3", "2/3", 0]], "relaxed_in": "r²SCAN", "starting_structure": "a calculated one from the Alexandria database"}, "values": {"mean_charges_e": {"Ba": 1.15, "Cu": -0.33, "Zn": -0.08}, "mean_basin_volumes_Å3": {"Ba": 24.9, "Cu": 17.0, "Zn": 15.6}}, "ground_state": {"method": "r²SCAN", "program": "our DFT code", "energy_above_hull_meV_per_atom": 80, "magnetic_order": "none"}, "notes_on_the_results": {"notes": ["The remaining notes are on the crystal's structure and ground state.", "Another structure of this formula, one from Alexandria in space group Cmcm, lies 76 meV per atom below the crystal."]}, "run_times": {"this_property": ["Our DFT code, r²SCAN single point with Bader charges (6 atoms, 1,053 k-points): 18 s on 4 vCPUs (Intel Xeon)."]}}